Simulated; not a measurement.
{"formula": "Ni2MnPtO8", "space_group": "P2/m", "property": "magnetic ground state among collinear orders", "method": {"name": "r²SCAN+U (U = 2.4 eV on Ni and 1.7 eV on Mn)", "program": "dft", "known_error": "On oxides and halides with a U in our tests, it told rightly whether a magnet has a net moment or is an antiferromagnet in 158 of 184, missed measured ordered moments by 0.3 μB on average, and gave an order to 10 of 11 that really have none. Its competing phases and elements may have used one too. Put on one zero, their energies agreed within 0.13 meV per atom in nine of ten, but about one magnetic run in fifty ended in another state."}, "notes": ["The moments are spins alone, and a site's is that within a sphere whose radius is about 0.4 of its atom's shortest bond.", "A label such as O1 counts that element's sites, in the structure's order.", "The values with spin–orbit coupling rest on a further run, with no atom moved and the spins started along c. All the others leave it out.", "The polarisation is averaged over about 0.1 eV.", "The magnetic orders were compared without spin–orbit coupling, which is strong on Pt, and can change which is lowest."], "caution": "Some of these results are doubtful; see the notes after them.", "values": {"magnetic_order": "ferrimagnetic", "kind_of_order_is_decided_in_this_method": true, "net_moment_μB_per_formula_unit": 3.0, "magnetisation_T": 0.3, "site_moments_μB": {"Ni": 1.01, "Mn": 2.73, "Pt": -0.32, "O1": -0.24, "O2": -0.26, "O3": -0.18}, "spin_polarisation_at_fermi_level_percent": 100, "whole_band_gap_of_the_insulating_spin_eV": 1.81, "with_spin_orbit": {"sizes_of_spin_moments_μB": {"Ni": 1.01, "Mn": 2.72, "Pt": 0.3, "O": 0.21}, "net_spin_moment_μB_per_formula_unit": 3.07}, "without_it_on_the_same_k_points": {"sizes_of_spin_moments_μB": {"Ni": 1.02, "Mn": 2.73, "Pt": 0.32, "O": 0.22}, "net_spin_moment_μB_per_formula_unit": 3.0}, "list_of_orders": [{"order": "parallel spins on Ni and Mn with Pt opposed", "energy_meV_per_magnetic_atom": 0}, {"order": "Mn opposed to Ni (spins opposed in none of the Ni–Ni pairs at 2.91 Å, all of the Mn–Ni pairs at 3.42 Å and all at 3.46 Å)", "energy_meV_per_magnetic_atom": 67}, {"order": "spins opposed in none of the Ni–Ni pairs at 2.91 Å, all of the Mn–Ni pairs at 3.42 Å and none at 3.46 Å", "energy_meV_per_magnetic_atom": 67}, {"order": "spins opposed in all of the Ni–Ni pairs at 2.91 Å, half of the Mn–Ni pairs at 3.42 Å and half at 3.46 Å", "energy_meV_per_magnetic_atom": 99}]}, "structure": {"cell": {"a": 4.325, "b": 5.929, "c": 4.492, "beta": 90.73}, "sites": [["Ni", "2i", 0, 0.2457, 0], ["Mn", "1g", 0.5, 0, 0.5], ["Pt", "1h", 0.5, 0.5, 0.5], ["O", "2m", 0.2259, 0, 0.1678], ["O", "2n", 0.2233, 0.5, 0.1613], ["O", "4o", 0.2734, 0.2417, 0.665]], "relaxed_in": "r²SCAN+U (U = 2.4 eV on Ni and 1.7 eV on Mn)", "starting_structure": "a calculated one from the Alexandria database"}, "ground_state": {"method": "r²SCAN+U", "program": "dft", "energy_above_hull_meV_per_atom": 123}, "notes_on_the_results": {"notes": ["By their coarse meshes of k-points, the list's energies can be several meV off.", "This is the lowest state found from 22 collinear starts. The list's distances and energies, per Ni or Mn atom, are from rougher runs with fewer k-points, on the structure relaxed from parallel spins. With the two compared states relaxed and with the full k-points, the best other state whose large spins aren't parallel lies 63 meV per Ni or Mn atom higher. The list leaves out further states, from +78 up.", "The electrons with a U may settle in several states, and this is the lowest that a search found in this cell. A run that starts from free atoms' orbitals, with high parallel spins, ends instead in another metallic state. That lies 17 meV per atom above the lowest state that a search of the orbitals finds, with both on a starting guess that a learned potential had relaxed and DFT hadn't.", "It is a half-metal, with its gap in the minority spin.", "The crystal comes out as a metal with its U, which suits insulators: a U favours moments, and an order of charges or orbitals that would open a gap can be missed."]}}